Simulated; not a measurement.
{"formula": "InNbO3", "space_group": "R-3", "property": "phonon spectrum", "method": {"name": "harmonic phonons by finite displacements in r²SCAN+rVV10", "program": "The DFT code for the forces and phonopy 4.13 for the interpolation, with our own scripts for the force constants and sums", "known_error": "In our tests of r²SCAN on insulators without moments, the highest optical frequency at Γ, without any longitudinal shift, was typically 1.3% from the measured one (91 crystals) and the entropy at 298 K 1.2% (62), with nine in ten within about 6 and 4%, but one soft polar mode was 30% too low."}, "notes": ["The force constants are from frozen waves at 4 distinct wavevectors, on a superlattice that is at least 10 Å across.", "The LO–TO splitting is from Born charges and ε∞ found by perturbation theory with r²SCAN.", "The optical frequencies at Γ are without the shift of the longitudinal modes.", "The sums over the modes are given whether or not the crystal survives to each temperature, and leave out anharmonicity and thermal expansion.", "An instability between the calculated wavevectors could be missed, as could a weak one to a uniform strain.", "The Debye temperature is that of a Debye spectrum with the same mean frequency, and can lie far from the usual one, which rests on the sound waves.", "Wavevectors q are in the reciprocal axes of the conventional cell.", "The remaining notes are on the crystal's structure and ground state.", "The gap of an oxide of Zn, Cd, In or tetravalent Sn in r²SCAN+rVV10 is often half the real one."], "caution": "Some of these results are doubtful; see the notes after them.", "structure": {"cell": {"a": 5.273, "c": 20.936}, "sites": [["In", "6c", 0, 0, 0.1206], ["Nb", "6c", 0, 0, 0.3418], ["O", "18f", 0.0033, 0.3739, 0.9478]], "relaxed_in": "r²SCAN+rVV10", "starting_structure": "a calculated one from the Open Quantum Materials Database"}, "values": {"has_imaginary_modes": false, "highest_frequency_cm-1": 768, "optical_frequencies_at_gamma_cm-1": [65, 65, 80, 80, 105, 107, 114, 181, 181, 226, 253, 253, 258, 299, 299, 369, 369, 460, 491, 491, 524, 536, 536, 623, 623, 680, 755], "highest_longitudinal_frequency_at_gamma_cm-1": 768, "frequencies_at_zone_boundary_cm-1": {"q = (0, 0, 3/2)": [25, 25, 36, 56, 56, 84, 84, 106, 118, 135, 180, 180, 231, 254, 254, 267, 299, 299, 374, 374, 460, 489, 489, 538, 538, 614, 622, 622, 680, 768], "q = (1/2, 0, 1/2)": [39, 53, 57, 58, 76, 76, 85, 118, 121, 162, 176, 194, 205, 224, 244, 271, 306, 344, 365, 444, 457, 462, 487, 489, 553, 610, 632, 646, 724, 751], "q = (0, 1/2, 1)": [42, 54, 55, 66, 72, 79, 80, 118, 118, 161, 179, 201, 205, 224, 243, 272, 308, 344, 359, 459, 460, 462, 483, 486, 554, 613, 631, 632, 724, 748]}, "dispersion_cm-1": {"(ζ, 0, 0)": {"ζ = 0": [0, 0, 0, 65, 65, 80, 94, 105, 107, 114, 181, 181, 226, 253, 258, 299, 299, 318, 369, 417, 460, 491, 491, 524, 536, 623, 623, 667, 680, 755], "ζ = 3/4*": [20, 43, 61, 67, 71, 76, 85, 115, 121, 131, 173, 187, 215, 242, 260, 277, 302, 331, 370, 414, 456, 478, 488, 533, 548, 596, 623, 650, 692, 760], "ζ = 3/2": [42, 54, 55, 66, 72, 79, 80, 118, 118, 161, 179, 201, 205, 224, 243, 272, 308, 344, 359, 459, 460, 462, 483, 486, 554, 613, 631, 632, 724, 748]}, "(ζ, ζ, 0)": {"ζ = 0": [0, 0, 0, 65, 65, 80, 94, 105, 107, 114, 181, 181, 226, 253, 258, 299, 299, 318, 369, 417, 460, 491, 491, 524, 536, 623, 623, 667, 680, 755], "ζ = 1/3*": [45, 55, 57, 61, 81, 82, 106, 114, 115, 165, 186, 189, 217, 218, 273, 273, 279, 344, 357, 448, 453, 471, 473, 481, 562, 617, 619, 642, 739, 740], "ζ = 1/2": [42, 54, 55, 66, 72, 79, 80, 118, 118, 161, 179, 201, 205, 224, 243, 272, 308, 344, 359, 459, 460, 462, 483, 486, 554, 613, 631, 632, 724, 748]}, "(0, 0, ζ)": {"ζ = 0": [0, 0, 0, 65, 65, 80, 80, 105, 114, 143, 181, 181, 241, 253, 253, 258, 299, 299, 369, 369, 460, 491, 491, 536, 536, 614, 623, 623, 680, 768], "ζ = 3/4*": [17, 17, 25, 60, 60, 82, 82, 106, 115, 139, 181, 181, 236, 254, 254, 263, 299, 299, 371, 371, 460, 490, 490, 537, 537, 614, 623, 623, 680, 768], "ζ = 3/2": [25, 25, 36, 56, 56, 84, 84, 106, 118, 135, 180, 180, 231, 254, 254, 267, 299, 299, 374, 374, 460, 489, 489, 538, 538, 614, 622, 622, 680, 768]}}, "density_of_states": {"bin_width_cm-1": 40, "percent_of_modes": [3, 16, 9, 4, 8, 6, 7, 4, 4, 3, 2, 8, 6, 4, 1, 7, 2, 2, 4, 0]}, "mean_frequency_cm-1": 314, "mean_frequency_by_element_cm-1": {"In": 72, "Nb": 240, "O": 419}, "debye_temperature_of_the_mean_frequency_K": 602, "widest_gap_cm-1": 13, "branch_groups": [{"branches": 18, "range_cm-1": [0, 347], "kinetic_energy_percent": {"O": 40, "In": 33, "Nb": 27}}, {"branches": 10, "range_cm-1": [355, 667], "kinetic_energy_percent": {"O": 90, "Nb": 10}}, {"branches": 2, "range_cm-1": [680, 768], "kinetic_energy_percent": {"O": 95}}], "zero_point_energy_meV_per_atom": 58.3, "vibrational_free_energy_meV_per_atom": {"50 K": 58, "100 K": 54, "200 K": 39, "298 K": 16, "600 K": -91, "1000 K": -289}, "vibrational_entropy_J_per_K_mol_atoms": {"50 K": 4.0, "100 K": 9.5, "200 K": 18.7, "298 K": 26.0, "600 K": 41.2, "1000 K": 53.5}, "isochoric_heat_capacity_J_per_K_mol_atoms": {"50 K": 5.8, "100 K": 10.3, "200 K": 16.5, "298 K": 19.8, "600 K": 23.3, "1000 K": 24.3}, "isochoric_specific_heat_at_298_K_J_per_g_K": 0.388, "mean_on_site_force_constant_N_per_m": {"In": 44, "Nb": 479, "O": 200}, "rms_displacement_along_one_axis_at_298_K_Å": null, "rms_displacement_along_one_axis_at_0_K_Å": null, "rms_displacement_by_axis_at_298_K_Å": null}, "ground_state": {"method": "r²SCAN+rVV10", "program": "dft", "energy_above_hull_meV_per_atom": 87, "magnetic_order": "none"}, "notes_on_the_results": {"notes": ["No mode is imaginary at the wavevectors that were calculated. Between them the interpolation dips to 13i cm⁻¹ in a few modes, which is probably its own error. Calculated directly at q = (1/5, 0, 1/5), where it gave 12i, the lowest mode is 21 cm⁻¹.", "The zone's boundary is listed only where a wave doubles the cell. The softest mode there has 40% of its kinetic energy on Nb, 39% on In and 21% on O, and moves the atoms mostly perpendicular to c.", "The displacements are unsettled and may be far off, and the sums at 50 to 200 K are less sure than the rest, since they rest on the longest waves, which the interpolation makes too soft.", "The dispersion's lines are in the reciprocal axes of the conventional cell, and run from Γ up to the wave that doubles the primitive cell. A point with * is interpolated, which is least sure for the lowest branches, and can make a real mode imaginary. At ζ = 0 the longitudinal modes have their shift for that direction. Here the interpolation may well make the lowest modes too soft.", "The remaining notes are on the crystal's structure and ground state.", "The crystal's relaxation moved far from the starting structure."]}, "run_times": {"this_property": ["r²SCAN+rVV10 single point, 64 runs: from 8 s (10 atoms, 384 k-points) to 1.9 min (50 atoms, 70 k-points) on 16 vCPUs, summing to 47 min.", "r²SCAN DFPT permittivity and Born charges with their ground state (10 atoms, 196 k-points, further k-points of its own for the field's response): 34 s on 16 vCPUs (Intel Xeon).", "phonopy, phonon spectrum and thermal properties from given force constants (10 atoms): 5 s on 4 vCPUs (AMD EPYC).", "phonopy, phonon density of states from given force constants (10 atoms): 3 s on 4 vCPUs (AMD EPYC).", "phonopy, phonon dispersion from given force constants (10 atoms): 2 s on 4 vCPUs (AMD EPYC).", "Together these used 13 vCPU-hours."]}}